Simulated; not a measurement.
{"formula": "HfAgAu2", "space_group": "Fm-3m", "property": "plasma frequency and Fermi velocity", "method": {"name": "r²SCAN", "program": "Our DFT code and BoltzTraP2 26.3.1", "known_error": "In our tests on 28 metals, its plasma frequencies missed the measured ones by 13% in the median and were mostly too high, most of all in the magnets Fe and FeSn, at 1.7 and 2.6 times the measured."}, "notes": ["BoltzTraP2 interpolated the bands from 256 irreducible k-points. The sums over the Fermi surface are at 300 K, without spin–orbit coupling. The plasma frequency is Drude's, unscreened. All electrons are taken to have one mean free path λ, which isn't calculated. Correlations that make electrons heavier are left out."], "structure": {"cell": {"a": 6.616}, "sites": [["Hf", "4a", 0, 0, 0], ["Ag", "4b", 0.5, 0.5, 0.5], ["Au", "8c", 0.25, 0.25, 0.25]], "relaxed_in": "r²SCAN", "starting_structure": "a calculated one from the Alexandria database"}, "values": {"plasma_frequency_eV": 6.2, "rms_fermi_velocity_1e5_m_per_s": 7.15, "resistivity_times_mean_free_path_1e-16_ohm_m2": 9.79}, "ground_state": {"method": "r²SCAN", "program": "our DFT code", "energy_above_hull_meV_per_atom": 77, "magnetic_order": "none"}, "repeats": [{"of": "a sum over the Fermi surface", "report": ["Fermi surface at 300 K, on the structure that our DFT code relaxed, by BoltzTraP2 on VASP's bands in r²SCAN without spin–orbit coupling.", "The plasma frequency is 6.16 eV in all directions. The root-mean-square velocity is 7.05 × 10⁵ m/s. On its own k-mesh and at 300 K, this sum has 0.53 states per eV and atom at the Fermi level.", "With one mean free path for all electrons, the resistivity times that path is 9.80 × 10⁻¹⁶ Ω m² in all directions.", "Each run chooses its own uniform k-mesh, which here has 8,000 points, so part of any difference from another run may be the mesh's."], "run_times": {"this_calculation": ["BoltzTraP2, band interpolation and Boltzmann transport, 3 runs (4 atoms, 4 bands): from 13 s (256 irreducible k-points) to 17 s (104 irreducible k-points) on 4 vCPUs (AMD EPYC), summing to 47 s."]}}], "notes_on_the_results": {"notes": ["On their own k-mesh, these sums have 0.52 states per eV and atom at the Fermi level."]}, "run_times": {"this_property": ["Our DFT code, r²SCAN single point with band energies, 5 runs (4 atoms, 9×9×9 k-mesh): from 10 s (bands at 45 k-points) to 22 s (bands at 320 k-points) on 4 vCPUs (Intel Xeon), summing to 82 s.", "BoltzTraP2, band interpolation and Boltzmann transport, 3 runs (4 atoms, 4 bands): from 9 s (45 irreducible k-points) to 10 s (256 irreducible k-points) on 4 vCPUs (AMD EPYC), summing to 28 s.", "Together these used 7.3 vCPU-minutes."]}}